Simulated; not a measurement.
{"formula": "FrNiCl3", "space_group": "P6_3/mmc", "property": "refractive index and optical absorption", "method": {"name": "r²SCAN+U+rVV10 by independent particles, moved to HSE06's gap, without excitons, local fields, phonons or spin–orbit coupling", "program": "dft", "known_error": "We have no test on magnets, and in our tests on 54 other crystals with direct gaps over 1.2 eV, it missed the refractive index measured below the gap by 3% on average."}, "notes": ["In a magnet one shift for all transitions is crude, and those within an ion's own shell, which colour many such crystals, are missing.", "The onsets share the error of HSE06's gap. In our tests on 44 magnetic insulators of 3d metals, HSE06 missed the measured gap, mostly an edge of absorption, by 0.7 eV on average, and was usually too wide.", "The remaining notes are on the crystal's structure and ground state.", "Nearly all the compounds of Fr from which the hull is built are copies of like elements' compounds, so a missing competing phase is likelier than usual.", "In our tests on five chlorides and bromides, the gap in r²SCAN with a U was up to 1.5 eV too narrow.", "r²SCAN+U+rVV10 can choose the wrong magnetic order, or give one to a crystal that really has none."], "caution": "Some of these results are doubtful; see the notes after them.", "structure": {"cell": {"a": 7.231, "c": 5.932}, "sites": [["Fr", "2c", "1/3", "2/3", 0.25], ["Ni", "2a", 0, 0, 0], ["Cl", "6h", 0.8476, 0.6952, 0.25]], "relaxed_in": "r²SCAN+U+rVV10 (U = 2.4 eV on Ni)", "starting_structure": "a guess, made by putting other elements into another crystal's structure, with its cell estimated from like compounds, by learned potentials and a fit to DFT's volumes"}, "values": {"refractive_index_at_long_wavelengths": 1.79, "electronic_permittivity": 3.22, "refractive_index_at_589_nm": 1.82, "refractive_index_at_589_nm_by_polarisation": {"across c": 1.81, "along c": 1.84}, "birefringence_at_long_wavelengths": 0.029, "birefringence_at_589_nm": 0.032, "abbe_number": 39, "onset_of_direct_absorption_at_1_per_μm_eV": 4.62, "onset_above_band_gap_eV": 0.14, "onset_of_direct_absorption_at_10_per_μm_eV": 5.04, "direct_absorption_at_589_nm_per_μm": 0, "efficiency_of_an_ideal_solar_cell_0.5_μm_thick_by_direct_absorption_percent": 0.0}, "ground_state": {"method": "r²SCAN+U+rVV10", "program": "dft", "energy_above_hull_meV_per_atom": 0, "magnetic_order": "antiferromagnetic"}, "notes_on_the_results": {"notes": ["Every transition is moved up by 1.05 eV, which makes the least direct gap 4.47 eV, as in HSE06. That is also its band gap.", "The transition across r²SCAN+U+rVV10's least direct gap is forbidden or nearly so: its Kane energy 2|p|²/m is under 0.01 eV. The first transition at that point whose mean Kane energy is 1 eV or more lies 2.13 eV higher.", "The polarisations' onsets lie close together: their spread, from where one reaches 1 per μm to where all do, is 0.03 eV.", "Up to 11 eV, the mean ε₂, smoothed by 0.1 eV, has 5 peaks, of which the lowest in energy and the most prominent are 1.8 at 5.2 eV, 0.79 at 5.9 eV, 2.0 at 6.6 eV and 4.9 at 10.8 eV.", "The order of its spins splits polarisations that the given structure makes alike, so the spread of the onsets is unsure, and the birefringence may owe something to that order."]}, "run_times": {"this_property": ["HSE06 single point with band energies (20 atoms, 8 k-points, bands at 4 k-points, spin-polarised): 57 s on 32 vCPUs (Intel Xeon).", "r²SCAN+U+rVV10 single point with independent-particle optics, 2 runs (20 atoms, 126 k-points, spin-polarised): 2.2 min (1 k-point for the optics, 62 empty bands) and 49 min (117 empty bands, k·p interpolation between the k-points) on 16 vCPUs (Intel Xeon).", "Together these used 14 vCPU-hours."]}}